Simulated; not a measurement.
{"formula": "Ba3Si6O12N2", "space_group": "P-3", "property": "Bader charges", "method": {"name": "r²SCAN, with Bader's analysis of the density", "program": "our DFT code", "known_error": "In our tests on over 100 crystals, our DFT code's and VASP's mean charges of an element differed by 0.01 e in the median, and by about 0.3 e at most, in perchlorates, where our DFT code's match a calculation with all the electrons."}, "notes": ["Sites are numbered by element in the order of the structure's list, and are given only where an element's atoms differ by 0.05 e or more.", "A Bader charge is not an oxidation state: in a salt it's usually smaller, and in an alloy it also counts how the atoms share the space.", "Our own script averages the atoms' charges, and gives any maximum of the density on a bond between two like atoms of a non-metal or metalloid to those atoms.", "The remaining notes are on the crystal's structure and ground state.", "The gap in r²SCAN is typically 20 to 30% too narrow, by our tests."], "structure": {"cell": {"a": 7.521, "c": 6.487}, "sites": [["Ba", "1a", 0, 0, 0], ["Ba", "2d", "1/3", "2/3", 0.102], ["Si", "6g", 0.1713, 0.4068, 0.6103], ["O", "6g", 0.0154, 0.3178, 0.4101], ["O", "6g", 0.0615, 0.3607, 0.8284], ["N", "2d", "1/3", "2/3", 0.5648]], "relaxed_in": "r²SCAN", "starting_structure": "a calculated one from the Materials Project"}, "values": {"mean_charges_e": {"Ba": 1.67, "Si": 3.29, "O": -1.66, "N": -2.41}, "charges_of_unlike_sites_e": {"O1": -1.7, "O2": -1.62}, "mean_basin_volumes_Å3": {"Ba": 24.7, "Si": 2.9, "O": 16.4, "N": 15.1}}, "ground_state": {"method": "r²SCAN", "program": "our DFT code", "energy_above_hull_meV_per_atom": 0, "magnetic_order": "none"}, "run_times": {"this_property": ["Our DFT code, r²SCAN single point with Bader charges (23 atoms, 150 k-points): 10 s on 16 vCPUs (AMD EPYC)."]}}